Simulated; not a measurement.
{"formula": "C18H11F5", "space_group": "P-1", "property": "orbital make-up of the electronic states", "method": {"name": "r²SCAN+rVV10, with Löwdin's projections of the states", "program": "our DFT code", "known_error": "In our tests on 61 crystals, our DFT code and VASP agreed within 0.05 eV on a centre and 1 point on a share nine times in ten, but another choice of orbitals often changes a share by 10 to 60% of itself, and typically moves a centre by 0.1 eV, or by 0.3 for an early metal's d and 0.7 for a metal's p."}, "notes": ["Our DFT code projects the states on free atoms' orbitals, made orthogonal by Löwdin's method, and our own script averages over energy, so counts and shares are approximate.", "A shell's centre is the mean energy of the middle 80% of its filled states, over all its element's atoms, and its marks are the means around their 10% and 90% points. Its count includes its share of the bonds, so a formally empty shell has one too.", "Energies are from the valence-band top, and states are counted down to −12 eV. A shell may have gaps between its marks, so its centre is a mean and needn't be a level. Weight in a distant band can pull a mark far out, and the centre too.", "The shares of the highest filled and the lowest empty state are means over any states that are degenerate with them. Those within 0.3 eV can differ, since a flatter band nearby can outweigh that state.", "The rest of the states lies in shells that aren't named, such as most elements' outer s, or in no orbital, as between the atoms."], "caution": "Some of these results are doubtful; see the notes after them.", "values": {"filled_shells": {"C 2p": {"electrons_per_atom": 2.6, "centre_eV": -5.43, "lower_mark_eV": -9.9, "upper_mark_eV": -1.4}, "H 1s": {"electrons_per_atom": 0.7, "centre_eV": -6.18, "lower_mark_eV": -10.1, "upper_mark_eV": -3.5}, "F 2p": {"electrons_per_atom": 5.0, "centre_eV": -7.1, "lower_mark_eV": -9.9, "upper_mark_eV": -4.4}}, "shares_within_0.3_eV_of_the_valence_band_top_percent": {"C 2p": 96, "F 2p": 3, "the rest": 1}, "shares_within_0.3_eV_of_the_conduction_band_bottom_percent": {"C 2p": 95, "F 2p": 2, "the rest": 2}, "shares_of_the_highest_filled_state_percent": {"C 2p": 97, "F 2p": 2, "the rest": 1}, "shares_of_the_lowest_empty_state_percent": {"C 2p": 95, "F 2p": 3, "the rest": 3}}, "structure": {"cell": {"a": 5.915, "b": 8.299, "c": 13.872, "alpha": 80.61, "beta": 91.31, "gamma": 84.19}, "sites": [["C", "2i", 0.008, 0.355, 0.2718], ["C", "2i", 0.0096, 0.4417, 0.876], ["C", "2i", 0.0181, 0.1461, 0.7216], ["C", "2i", 0.0233, 0.9421, 0.8705], ["C", "2i", 0.0908, 0.725, 0.6409], ["C", "2i", 0.109, 0.5123, 0.7923], ["C", "2i", 0.1164, 0.2275, 0.635], ["C", "2i", 0.124, 0.0119, 0.7873], ["C", "2i", 0.1928, 0.9964, 0.1079], ["C", "2i", 0.1984, 0.7934, 0.2521], ["C", "2i", 0.209, 0.499, 0.102], ["C", "2i", 0.2275, 0.2966, 0.2482], ["C", "2i", 0.3031, 0.8617, 0.1695], ["C", "2i", 0.2957, 0.6794, 0.606], ["C", "2i", 0.3182, 0.1827, 0.5968], ["C", "2i", 0.3272, 0.3679, 0.1644], ["C", "2i", 0.3882, 0.7689, 0.5224], ["C", "2i", 0.4048, 0.274, 0.5124], ["H", "2i", -0.0102, 0.8334, 0.6008], ["H", "2i", 0.0151, 0.3373, 0.5975], ["H", "2i", 0.1025, 0.3397, 0.9246], ["H", "2i", 0.279, 0.4646, 0.7766], ["H", "2i", 0.2858, 0.5546, 0.0363], ["H", "2i", 0.3195, 0.194, 0.2969], ["H", "2i", 0.2862, 0.8789, 0.4847], ["H", "2i", 0.3021, 0.3841, 0.4753], ["H", "2i", 0.3999, 0.5707, 0.6432], ["H", "2i", 0.4242, 0.0732, 0.6311], ["H", "2i", 0.4968, 0.321, 0.1477], ["F", "2i", 0.1317, 0.8129, 0.9294], ["F", "2i", 0.2927, 0.067, 0.0295], ["F", "2i", 0.3078, 0.6595, 0.3068], ["F", "2i", 0.333, 0.9453, 0.7719], ["F", "2i", 0.5075, 0.7972, 0.1478]], "relaxed_in": "r²SCAN+rVV10", "starting_structure": "a measured one from the Crystallography Open Database"}, "ground_state": {"method": "r²SCAN+rVV10", "program": "our DFT code", "energy_above_hull_meV_per_atom": 292, "magnetic_order": "none"}, "notes_on_the_results": {"notes": ["What a shell has below the lowest energy that is counted, as in the 2s bands of N, O and F, is left out, so its count can be short. That limit may run through a band here, so the marks and centres of H 1s may depend on it.", "The remaining notes are on the crystal's structure and ground state.", "Its volume ends 7% smaller than in the measured structure from which it began. The calculation leaves out thermal and zero-point expansion.", "In our tests on crystals of molecules, so narrow a gap in r²SCAN+rVV10 was typically 25 to 40% narrower than HSE06's, which may itself be too narrow."]}, "run_times": {"this_property": ["Our DFT code, r²SCAN+rVV10 single point with density of states (68 atoms, 45 k-points, 280-point k-mesh for the density of states): 4.0 min on 16 vCPUs (Intel Xeon)."]}}